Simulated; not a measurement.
{"formula": "NbOF3", "space_group": "P2_12_12_1", "property": "Pockels effect", "method": {"name": "r²SCAN perturbation theory for χ⁽²⁾, the Raman tensors, the Born charges and the vibrations at Γ, in a clamped cell at 0 K and at low optical frequency", "program": "The DFT code, with our own scripts for combining those by Veithen, Gonze and Ghosez's formula", "known_error": "In our tests on ten bulk crystals with gaps over 1.5 eV in r²SCAN, a main entry was typically 16% from the measured one and 0.6 to 1.3 times it, but three or four times off against films of AlN and GaN, and other entries were rougher."}, "notes": ["r is in Voigt's notation, with x, y and z along a, b and c. Symmetry gives the entries that aren't listed, and all change sign in the inverted crystal.", "Each largest value is over all polarisations of the light and directions of the field. The field's sense, which isn't given, is the one that makes r positive, and its parts' signs follow that.", "A field E changes the refractive index n by −n³rE/2.", "The remaining notes are on the crystal's structure and ground state.", "In a wide-gap oxide of Ti, V, Nb, Ta, Mo or W, the gap in r²SCAN is typically 0 to 15% below the measured edge of absorption, by our tests."], "values": {"largest_r_pm_per_V": 2.57, "largest_n3r_pm_per_V": 14.2, "largest_n3r_over_the_permittivity_along_the_field_pm_per_V": 1.15, "of_the_largest_r": {"light_polarised": "at θ = 90° from z and φ = 45° from x", "field": "along c", "electrons_part_pm_per_V": 0.1, "ions_part_pm_per_V": 2.47, "clamped_permittivity_along_the_field": 12.4, "vibrations_that_give_most": [{"frequency_cm-1": 462, "part_pm_per_V": 0.71, "kinetic_energy": "82% on F and 14% on Nb"}, {"frequency_cm-1": 236, "part_pm_per_V": 0.66, "kinetic_energy": "92% on F"}, {"frequency_cm-1": 113, "part_pm_per_V": 0.45, "kinetic_energy": "47% on F and 45% on Nb"}]}, "r_pm_per_V": {"r63": 2.57, "r52": 1.45, "r41": 1.15}, "electrons_parts_pm_per_V": {"r63": 0.1, "r52": 0.12, "r41": 0.1}, "ions_parts_pm_per_V": {"r63": 2.47, "r52": 1.34, "r41": 1.06}, "refractive_indices_for_light_polarised": {"along a": 1.681, "along b": 1.856, "along c": 1.732}}, "structure": {"cell": {"a": 4.983, "b": 5.74, "c": 9.299}, "sites": [["Nb", "4a", 0.1484, 0.0887, 0.1433], ["O", "4a", 0.0149, 0.38, 0.2425], ["F", "4a", 0.027, 0.8749, 0.7385], ["F", "4a", 0.1473, 0.6592, 0.4954], ["F", "4a", 0.2119, 0.1161, 0.5071]], "relaxed_in": "r²SCAN", "starting_structure": "a calculated one from the Materials Project"}, "ground_state": {"method": "r²SCAN", "program": "dft", "energy_above_hull_meV_per_atom": 0, "magnetic_order": "none"}, "notes_on_the_results": {"notes": ["The electrons' response keeps r²SCAN's own gap, which is about 4.3 eV on its k-mesh, though a mesh can miss the band edges. The cell is clamped, as above its acoustic resonances, so the part that a piezoelectric strain adds is left out.", "The product n³r is largest for about the same light and field as r.", "The ratio of n³r to the clamped permittivity along the field is largest for about the same light and field as r."]}, "run_times": {"this_property": ["r²SCAN DFPT Raman tensors and χ⁽²⁾ with their ground state (20 atoms, 24 k-points, 60-point k-mesh for the density and further k-points of its own for the field's response): 1.9 min on 16 vCPUs (AMD EPYC).", "r²SCAN DFPT Γ-point phonons, permittivity and Born charges with their ground state (20 atoms, 36 k-points, further k-points of its own for the field's response): 51 s on 16 vCPUs (AMD EPYC).", "Together these used 43 vCPU-minutes."]}}